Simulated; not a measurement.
{"formula": "Sr2NbN3", "space_group": "C2/c", "property": "point defect", "of": {"defect": "S on N's site", "site": ["N", "8f", 0.1669, 0.338, 0.3749]}, "method": {"name": "r²SCAN supercell at one k-point, searched from several starting structures in PBEsol, relaxed in VASP, given its energies by single points in our DFT code, corrected for its size, and set against HSE06's band edges", "program": "VASP 6.6.1 for the supercells' structures, with our DFT code for their energies, our DFT code for the band edges and the permittivity, and pydefect 0.10.1 for the correction", "known_error": "Twenty donors' levels were 0.15 eV from measured ones on average, but the seven deeper than 0.1 eV were 0.4 off and the worst 1.4; formation energies were 0.5 eV off for Schottky and Frenkel pairs, nearly all in halides, and a like calculation of neutral oxygen vacancies was 0.8 eV off. All those tests but the oxygen vacancies' had VASP's energies for the supercells, and not our DFT code's. The cells weren't relaxed again in our DFT code, which would usually change the energies only slightly. A capture's relaxation and emission peak are more sensitive to that."}, "notes": ["The remaining notes are on the crystal's structure and ground state.", "The gap in r²SCAN is typically 20 to 30% too narrow, by our tests."], "caution": "Some of these results are doubtful; see the notes after them.", "values": {"host_band_gap_eV": 3.36, "stable_charges": [1, 0, -1], "transition_levels": [{"charges": "+1/0", "above_valence_band_eV": 2.47, "below_conduction_band_eV": 0.89}, {"charges": "0/-1", "above_valence_band_eV": 2.9, "below_conduction_band_eV": 0.46}], "formation_energy_with_fermi_level_at_valence_band_top_eV": {"+1": -0.37, "0": 2.1, "-1": 5.0}, "formation_energy_with_fermi_level_in_mid_gap_eV": 1.31, "growth_for_these_energies": {"favours_the_defect": "most", "chemical_potentials_from_elements_at_0_K_eV": {"S": -3.41, "N": -1.03}, "in_equilibrium_with": ["solid NbN from the Materials Project", "solid SrS from the Materials Project"]}, "unpaired_electrons": {"+1": 0, "0": 1, "-1": 0}, "capture_of_a_carrier": {"charge_before": 0, "captures": "hole", "zero_phonon_line_eV": 2.47, "relaxation_energy_eV": 0.67, "mean_phonon_energy_meV": 52, "huang_rhys_factor": null, "classical_barrier_to_nonradiative_capture_eV": null, "emission_peak_if_radiative_eV": 1.79, "emission_width_at_300_K_eV": 0.5}}, "structure": {"cell": {"a": 6.022, "b": 11.237, "c": 12.567, "beta": 92.53}, "sites": [["Sr", "8f", 0.2301, 0.1157, 0.4227], ["Sr", "8f", 0.2414, 0.2017, 0.8578], ["Nb", "8f", 0.2333, 0.4987, 0.3368], ["N", "4e", 0, 0.5874, 0.25], ["N", "4e", 0, 0.998, 0.25], ["N", "8f", 0.1669, 0.338, 0.3749], ["N", "8f", 0.2097, 0.0929, 0.0406]], "relaxed_in": "r²SCAN", "starting_structure": "a calculated one from the Materials Project"}, "ground_state": {"method": "r²SCAN", "program": "our DFT code", "energy_above_hull_meV_per_atom": 0, "magnetic_order": "none"}, "notes_on_the_results": {"notes": ["Charges from +1 to −1 were calculated, in a supercell of 72 atoms whose images lie 10.6 Å apart. There, at one mean-value k-point, away from Γ, VASP relaxed twelve defect structures with PBEsol, and then, with r²SCAN, the best at each charge that the defect held. A relaxation stops, often at its first step in the second functional, once it is predicted to gain under 4 meV more in the first or 8 meV in the second, and that gain is counted. One that runs out of steps may have up to 50 meV left. The size correction (after Kumagai and Oba) uses a static permittivity of 13.2 to 16.3 by axis. Of three sites it is on the one that is lowest at a charge of +1, by 1.12 and 1.70 eV in PBEsol. Its other charges were started only there, and on another site its levels may differ. Of the four sites that N has, only three were calculated.", "Aligned by the mean electrostatic potential, HSE06's valence-band top lies 0.47 eV below r²SCAN's, and its conduction-band bottom 0.20 eV above r²SCAN's, whose gap is 2.68 eV with the supercell's settings. Unless it is said below, a deep level stays put while those edges move, so its depth changes by that edge's shift.", "The formation energies and levels are from single points in our DFT code with r²SCAN, at the same k-point, on the structures that VASP relaxed: the perfect cell's and the defect's at charges of +1, 0 and −1. The elements' energies are our DFT code's too, as the chemical potentials are. The structures, the spins, the orbitals that decide which states count and the relaxation that follows a capture are VASP's. So are r²SCAN's own gap and band edges above.", "At a charge of +1, it has 1 Nb at 2.34 Å and 4 Sr at 2.74 to 3.07 Å, where N had 1 Nb at 1.91 Å and 4 Sr at 2.59 to 3.03 Å. At a charge of 0, with one unpaired electron and 55% of the atoms' spin on one Nb, it has 1 Nb at 2.40 Å and 5 Sr at 2.67 to 3.15 Å, where N had 1 Nb at 1.91 Å and 4 Sr at 2.59 to 3.03 Å, and lies 0.4 Å off the site. At a charge of −1, it has 1 Nb at 2.43 Å and 5 Sr at 2.66 to 3.08 Å, where N had 1 Nb at 1.91 Å and 4 Sr at 2.59 to 3.03 Å, and lies 0.5 Å off the site.", "At a charge of 0 the defect can capture a hole from the valence-band top, which frees 2.47 eV. The atoms then move, by 4.2 amu^½ Å in mass-weighted distance, and give 0.67 eV to phonons, so the emission peaks at 1.79 eV. Of that relaxation, 0.17 eV is the correction for the cell's size, mostly for the ions' polarisation beyond it. The motion and its forces are only those within the cell. By the forces that set off that motion, the phonons' mean energy is 52 meV. That makes the band 0.44 eV wide at half its height in the cold, and 0.50 eV at 300 K. The classical barrier to capture and the Huang–Rhys factor are too sensitive to the small forces that were left on the initial structure to be given. Any error in HSE06's gap passes into these energies. Stiff modes rule the phonons' mean energy, so a Huang–Rhys factor made from it would be a lower bound. In our tests in GaN, this method's emission peaks were 0.15 to 0.9 eV too low.", "N₂ is taken as no richer than at 1000 K and 1 bar, and all else is at 0 K. With the Fermi level less than 0.37 eV above the valence-band top its energy is below zero, so it would form until it had pushed the Fermi level back. The supercell's shape and volume were held, and the strain around this S reaches its images, so the formation energies may be too high or too low.", "Only the nearest neighbours are listed, so longer bonds may be left out. HSE06 often makes so wide a gap too narrow, by a few tenths of an eV or, in the widest, by over 2 eV, so levels may lie further from one edge or both than is given, and one just inside the true gap may be missed. The edges' error also passes into the formation energies of charged states, and of those with a shallow or localised carrier.", "The remaining notes are on the crystal's structure and ground state.", "Learned potentials relaxed some other structures of this formula and put them higher, and DFT didn't calculate them, so one may still be lower."]}, "run_times": {"this_property": ["Our DFT code, r²SCAN single point (24 atoms, 24 k-points): 12 s on 4 vCPUs (AMD EPYC).", "Our DFT code, HSE06 single point with band energies (24 atoms, 24 k-points, bands at 6 k-points): 3.8 min on 16 vCPUs (AMD EPYC).", "Our DFT code, r²SCAN single point with band energies (24 atoms, 50 k-points, bands at 4 k-points): 10 s on 16 vCPUs (AMD EPYC).", "Our DFT code, r²SCAN DFPT Γ-point phonons, permittivity and Born charges with their ground state (24 atoms, 40 k-points, further k-points of its own for the field's response): 2.0 min on 16 vCPUs (AMD EPYC).", "pydefect, finite-size charge corrections, 13 runs: 2 to 3 s each on 4 vCPUs (AMD EPYC), summing to 27 s.", "Our DFT code, r²SCAN single point, 4 runs (72 atoms, 1 k-point): from 23 s to 99 s (spin-polarised) on 4 vCPUs (Intel Xeon), summing to 3.9 min.", "Its runs, timed or not, include those on the perfect crystal, and any on an element, but not those behind its hull of competing phases."]}}